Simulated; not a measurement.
{"formula": "Ta4Mn3Fe", "space_group": "Pmmm", "property": "orbital make-up of the electronic states", "method": {"name": "r²SCAN, with Löwdin's projections of the states", "program": "our DFT code", "known_error": "In our tests on 61 crystals, our DFT code and VASP agreed within 0.05 eV on a centre and 1 point on a share nine times in ten, but another choice of orbitals often changes a share by 10 to 60% of itself, and typically moves a centre by 0.1 eV, or by 0.3 for an early metal's d and 0.7 for a metal's p."}, "notes": ["Our DFT code projects the states on free atoms' orbitals, made orthogonal by Löwdin's method, and our own script averages over energy, so counts and shares are approximate.", "A shell's centre is the mean energy of the middle 80% of its filled states, over all its element's atoms, and its marks are the means around their 10% and 90% points. Its count includes its share of the bonds, so a formally empty shell has one too.", "Energies are from the Fermi level, and states are counted down to −12 eV, or −17 for Ta 5d. A shell may have gaps between its marks, so its centre is a mean and needn't be a level. Weight in a distant band can pull a mark far out, and the centre too.", "Densities of states are of both spins, and are converged to about 5%, except beside narrow peaks and in dips. Those at the Fermi level are averaged over about 0.1 eV, so beside a steep edge they take in its tail.", "The rest of the states lies in shells that aren't named, such as most elements' outer s, or in no orbital, as between the atoms. Most metals' empty p shells aren't projected on, so their neighbours' counts and shares take in part of that weight.", "These states are calculated without spin–orbit coupling, which would split Ta 5d.", "The remaining notes are on the crystal's structure and ground state.", "r²SCAN puts the magnetic metals Cr, Fe and Co too low in energy beside many of their compounds, so one that has been made can seem unstable, most of all where that element is among its competing phases.", "r²SCAN can give a metal moments that are too large, or that the real one lacks, and can choose the wrong order."], "caution": "The crystal's structure or ground state is in some doubt; see the notes after the results.", "structure": {"cell": {"a": 3.052, "b": 4.309, "c": 8.606}, "sites": [["Ta", "1a", 0, 0, 0], ["Ta", "1c", 0, 0, 0.5], ["Ta", "2r", 0, 0.5, 0.2488], ["Mn", "1f", 0.5, 0.5, 0], ["Mn", "2s", 0.5, 0, 0.2506], ["Fe", "1h", 0.5, 0.5, 0.5]], "relaxed_in": "r²SCAN", "starting_structure": "a calculated one from the Alexandria database"}, "values": {"filled_shells": {"Ta 5d": {"electrons_per_atom": 4.0, "centre_eV": -2.91, "lower_mark_eV": -4.7, "upper_mark_eV": -1.2}, "Mn 3d": {"electrons_per_atom": 6.0, "centre_eV": -1.99, "lower_mark_eV": -3.8, "upper_mark_eV": -0.9}, "Fe 3d": {"electrons_per_atom": 6.9, "centre_eV": -2.21, "lower_mark_eV": -4.0, "upper_mark_eV": -0.8}}, "states_at_the_fermi_level_per_eV_per_atom": 0.48, "mean_states_per_eV_per_atom_in_ranges_from_the_fermi_level": {"−1.5 to 0 eV": 0.97, "−0.3 to 0 eV": 0.41, "0 to 0.3 eV": 0.49, "0 to 1.5 eV": 1.0}, "shares_at_the_fermi_level_percent": {"Ta 5d": 38, "Fe 3d": 25, "Mn 3d": 23, "the rest": 14}, "states_at_the_fermi_level_per_eV_per_atom_of_its_element": {"Ta 5d": 0.37, "Mn 3d": 0.29, "Fe 3d": 0.97}}, "ground_state": {"method": "r²SCAN", "program": "our DFT code", "energy_above_hull_meV_per_atom": 27, "magnetic_order": "ferromagnetic", "kind_of_order_is_decided_in_this_method": false}, "notes_on_the_results": {"notes": ["Within 1.5 eV of the Fermi level the density of states, per eV and atom and averaged over about 0.1 eV, is highest (2.16) at +1.20 eV. Within 1.5 eV of the Fermi level it is lowest (0.31) at −0.30 eV.", "The remaining notes are on the crystal's structure and ground state.", "The magnetic order is undecided, since the lowest states are too close to rank with confidence."]}, "run_times": {"this_property": ["Our DFT code, r²SCAN single point with density of states (8 atoms, 384 k-points, 2,520-point k-mesh for the density of states, spin-polarised): 58 s on 16 vCPUs (AMD EPYC)."]}}